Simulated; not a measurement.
{"formula": "Lu2Zr2O7", "space_group": "C2/m", "property": "band gap under pressure", "method": {"name": "r²SCAN, from cells of slightly less and more volume with the shape and atoms relaxed, at 0 K", "program": "dft", "known_error": "In our tests of r²SCAN on nine mostly stiff crystals without moments, the gap's dE/d ln V was on average 1.0 eV from the measured one and its dE/dP 7 meV per GPa, though a soft crystal's error per GPa can be many times that."}, "notes": ["The remaining notes are on the crystal's structure and ground state.", "The gap in r²SCAN is typically 20 to 30% too narrow, by our tests."], "caution": "Some of these results are doubtful; see the notes after them.", "structure": {"cell": {"a": 6.856, "b": 9.274, "c": 5.538, "beta": 100}, "sites": [["Lu", "4g", 0, 0.3102, 0], ["Zr", "4i", 0.2572, 0, 0.3993], ["O", "2c", 0, 0, 0.5], ["O", "4i", 0.4422, 0, 0.7356], ["O", "8j", 0.2323, 0.1775, 0.1991]], "relaxed_in": "r²SCAN", "starting_structure": "a calculated one from the Alexandria database"}, "values": {"gap_slope_with_pressure_meV_per_GPa": null, "gap_slope_with_log_volume_eV": null, "least_direct_gap_slope_with_log_volume_eV": null, "hydrostatic_bulk_modulus_GPa": 98.3}, "ground_state": {"method": "r²SCAN", "program": "dft", "energy_above_hull_meV_per_atom": 133, "band_gap_eV": 4.64, "magnetic_order": "none"}, "notes_on_the_results": {"notes": ["With 2% less and more volume (steps of 0.02 in ln V), and the shape and atoms relaxed, the pressure changes by +1.86 and −2.07 GPa, which is a bulk modulus of 98.3 GPa. Each 1% of volume changes a by −0.07%, b by 0.82% and c by 0.34%, and the angles too.", "The r²SCAN gap changes by −28 meV when squeezed and by +2 meV when stretched. Those make no single slope. The squeezed side alone gives a dE/d ln V of 1.38 eV and the stretched side 0.11, and neither counts as a result.", "The least direct gap changes by −62 meV when squeezed and by +33 meV when stretched. Those make no single slope. The squeezed side alone gives a dE/d ln V of 3.12 eV and the stretched side 1.67, and neither counts as a result.", "In this method a strain lowers the structure's energy, so it is mechanically unstable, and these results are for it with its symmetry kept.", "The remaining notes are on the crystal's structure and ground state.", "Another structure of this formula, one built by analogy with a form of Gd₂Zr₂O₇, in space group Fd-3m, lies 26 meV per atom below the crystal."]}, "run_times": {"this_property": ["r²SCAN relaxation in a fixed cell, 9 runs (11 atoms, 240 k-points): from 11 s (1 step) to 28 s (5 steps) on 16 vCPUs (AMD EPYC), summing to 3.0 min.", "r²SCAN single point with band energies, 3 runs (11 atoms, 60 k-points, bands at 68 k-points): 17 to 21 s each on 4 vCPUs (AMD EPYC), summing to 59 s.", "Together these used 52 vCPU-minutes."]}}